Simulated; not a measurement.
{"formula": "Cs2NaMnF6", "space_group": "I4/mmm", "property": "relaxed structure and formation energy", "method": {"name": "r²SCAN+U (U = 1.7 eV on Mn)", "program": "dft", "known_error": "On oxides and halides with a U in our tests, it missed measured formation enthalpies by 0.03 eV per atom and volumes by 1% on average. Its competing phases and elements may have used one too. Put on one zero, their energies agreed within 0.13 meV per atom in nine of ten, but about one magnetic run in fifty ended in another state."}, "notes": ["A learned potential took the relaxation's first steps, and DFT finished it. No distortion of lower symmetry was looked for, except any that an order of spins or orbitals brings, so the crystal may be unstable against one.", "The hull is built from a list of measured and predicted phases of these elements, in the same method. Most of those were relaxed by a learned potential and then loosely by DFT, which in a few left the potential's cell as it was.", "The energies of the metals with a U, and of O₂, F₂ and Cl₂, each have a shift that is fitted to measured formation enthalpies.", "In our tests on fluorides of Cr and Co, the method favoured the metal's higher valence by about 0.2 eV per metal atom, which bears on the energy above the hull.", "A label such as F1 counts that element's sites, in the structure's order.", "The formation energy is relative to bcc Cs, bcc Na, Mn's fitted energy and F₂'s fitted energy.", "In our tests on five chlorides and bromides, the gap in r²SCAN with a U was up to 1.5 eV too narrow. We have tested no fluoride, whose gap may be several eV too narrow.", "r²SCAN+U can choose the wrong magnetic order, or give one to a crystal that really has none.", "With a U, an order of the d orbitals can distort a crystal far more than it really does."], "caution": "Some of these results are doubtful; see the notes after them.", "values": {"formation_energy_eV_per_atom": -3.007, "energy_above_hull_meV_per_atom": 0, "band_gap_eV": 1.74, "gap_is_direct": false, "least_direct_gap_eV": 1.8, "density_g_per_cm3": 4.57, "volume_Å3_per_atom": 16.62, "magnetic_order": "ferromagnetic", "kind_of_order_is_decided_in_this_method": false, "net_moment_μB_per_formula_unit": 4.0, "dimensions_of_bonding": 3, "is_polar": false, "nearest_neighbours_Å": {"Mn–F": 1.88, "Na–F": 2.31, "Cs–F": 3.06}, "neighbours": {"Cs": "12 F (4 at 3.06 and 8 at 3.11 Å) [CsF₁₂ cuboctahedron]", "Na": "6 F (2 at 2.31 and 4 at 2.44 Å) [NaF₆ octahedron]", "Mn": "6 F (4 at 1.88 and 2 at 2.13 Å) [MnF₆ octahedron, uneven bonds]", "F1": "1 Mn at 2.13 Å, 1 Na at 2.31 Å and 4 Cs at 3.06 Å", "F2": "1 Mn at 1.88 Å, 1 Na at 2.44 Å and 4 Cs at 3.11 Å"}, "shortest_distances_of_other_pairs_Å": {"Cs–Na": 3.78, "Cs–Mn": 3.78}, "lowest_mixture_of_other_formulas": [{"formula": "Cs2MnF5", "space_group": "P4/mmm", "share_of_atoms": 0.8, "formation_energy_eV_per_atom": -3.012, "structure_is_from": "the Materials Project"}, {"formula": "NaF", "space_group": "Fm-3m", "share_of_atoms": 0.2, "formation_energy_eV_per_atom": -2.962, "structure_is_from": "the Materials Project"}], "energy_above_that_mixture_meV_per_atom": -5}, "structure": {"cell": {"a": 6.114, "c": 8.894}, "sites": [["Cs", "4d", 0, 0.5, 0.25], ["Na", "2a", 0, 0, 0], ["Mn", "2b", 0, 0, 0.5], ["F", "4e", 0, 0, 0.26], ["F", "8h", 0.2824, 0.2824, 0]], "relaxed_in": "r²SCAN+U (U = 1.7 eV on Mn)", "before_relaxation": {"source": "a calculated one from the Materials Project", "space_group": "Fm-3m", "cell": {"a": 8.895}, "sites": [["Cs", "8c", 0.25, 0.25, 0.25], ["Na", "4a", 0, 0, 0], ["Mn", "4b", 0.5, 0.5, 0.5], ["F", "24e", 0.2754, 0, 0]]}}, "notes_on_the_results": {"notes": ["The lowest orders that were compared lie within 1 meV per magnetic atom of each other, so in this method the crystal would order only below about 10 K, if at all, unless other pairs of spins couple more strongly.", "The crystal's relaxation began in space group Fm-3m with 10 atoms in the primitive cell, and didn't keep that symmetry.", "Through its 6 F, Na shares corners with 6 Mn. Through its 6 F, Mn shares corners with 6 Na. That count leaves out Cs.", "Another structure of this formula, one from the Materials Project in space group C2/m, is level with the crystal, and its volume is about 4% larger.", "The magnetic order is undecided, since the lowest states are too close to rank with confidence.", "The gap depends on the order: in r²SCAN+U and on the same k-points, another state, with opposed spins and no net moment, has a gap that is 0.15 eV wider.", "Occupations of the d shells' natural orbitals, out of 1 for each spin, with U = 1.7 eV on Mn: Mn, majority 1.00 × 2, 0.99 × 2, 0.35 and minority 0.21, 0.13, 0.08, 0.06 × 2.", "The electrons with a U may settle in several states, and this is the lowest that a search found in this cell. The orbitals with a U have less symmetry than the starting structure, and the atoms were free to follow.", "The band gap is indirect, from Γ to the zone-boundary point k = (0.5, 0.5, 0.5). Both edges of the gap belong to the majority spin. The least direct gap within one spin lies at the zone-boundary point k = (0.5, 0.5, 0.5). Here k is in the reciprocal axes of the conventional cell."]}, "run_times": {"relaxation_and_ground_state": ["r²SCAN+U single point (10 atoms, 4×4×4 k-mesh, spin-polarised): 11 s on 4 vCPUs (AMD EPYC).", "r²SCAN+U search for the lowest filling of the orbitals, 3 runs (10 atoms, 16 k-points, spin-polarised, light settings): 6 to 36 s each on 4 vCPUs (AMD EPYC), summing to 49 s.", "r²SCAN+U single point, 14 runs (spin-polarised): from 7 s (10 atoms, 3×3×3 k-mesh, light settings) to 17 s (20 atoms, 32 k-points, light settings) on 4 vCPUs (AMD EPYC), summing to 2.4 min.", "r²SCAN+U single point (20 atoms, 108 k-points, spin-polarised): 11 s on 16 vCPUs (AMD EPYC).", "r²SCAN+U relaxation, 3 runs (10 atoms, spin-polarised): from 9 s (6×6×6 k-mesh, 2 steps) to 13 s (5×5×5 k-mesh, 6 steps) on 16 vCPUs (AMD EPYC), summing to 35 s.", "r²SCAN+U relaxation (10 atoms, 75 k-points, spin-polarised, 7 steps): 19 s on 4 vCPUs (AMD EPYC).", "r²SCAN+U single point with band energies (10 atoms, 6×6×6 k-mesh, bands at 60 k-points, spin-polarised): 10 s on 16 vCPUs (AMD EPYC).", "r²SCAN+U single point with band energies, 2 runs (10 atoms, 6×6×6 k-mesh, spin-polarised): 15 s (bands at 15 k-points) and 19 s (bands at 17 k-points) on 4 vCPUs (AMD EPYC).", "Together these used 32 vCPU-minutes."]}}